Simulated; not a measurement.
{"formula": "BaIr3Ga2", "space_group": "P6/mmm", "property": "electric field gradients and quadrupole couplings", "method": {"name": "r²SCAN", "program": "dft", "known_error": "These runs use's own PAW data, which differ from the ground state's."}, "notes": ["The gradients are for atoms at rest. Vzz is the tensor's principal value of largest size. A coupling is the size of eQVzz/h, for the isotope's tabulated quadrupole moment Q (Stone, IAEA, INDC(NDS)-0833, 2021).", "Spin–orbit coupling is left out, which can move the gradients at and beside Ir. In our tests it moved some heavy elements' by next to nothing, and Bi's in Bi₂Se₃ by over half."], "caution": "Some of these results are doubtful; see the notes after them.", "structure": {"cell": {"a": 5.74, "c": 3.86}, "sites": [["Ba", "1a", 0, 0, 0], ["Ir", "3g", 0.5, 0, 0.5], ["Ga", "2c", "1/3", "2/3", 0]], "relaxed_in": "r²SCAN", "starting_structure": "a calculated one from the Alexandria database"}, "values": {"sites": {"Ba": {"Vzz_1e21_V_per_m2": 7.18, "asymmetry": 0.0, "isotope": "137Ba", "quadrupole_coupling_size_MHz": 41.0, "highest_NQR_line_MHz": 20.5}, "Ir": {"Vzz_1e21_V_per_m2": -15.2, "asymmetry": 0.1, "Vzz_axis": "at right angles to c", "isotope": "191Ir", "quadrupole_coupling_size_MHz": 299, "highest_NQR_line_MHz": 150}, "Ga": {"Vzz_1e21_V_per_m2": -8.88, "asymmetry": 0.0, "isotope": "69Ga", "quadrupole_coupling_size_MHz": 36.7, "highest_NQR_line_MHz": 18.4}}}, "ground_state": {"method": "r²SCAN", "program": "dft", "energy_above_hull_meV_per_atom": 47, "magnetic_order": "none"}, "notes_on_the_results": {"notes": ["At Ir, a coarser mesh of k-points changes the gradient by 12%.", "Among the atoms of Ir, Vzz lies along 3 different directions.", "By Löwdin's projections in the DFT code, Ir's d orbitals hold 8.13 electrons, and dxy + dx²−y² − (dxz + dyz)/2 − dz² is +0.31, with z along the axis of Vzz. These counts move charge from anions to cations, so they compare only between sites with like neighbours, and to about 0.03 electron. A positive imbalance makes Vzz more positive, but uneven p orbitals, which aren't counted, often outweigh it.", "The gradient at Ir is less sure than the known error says.", "At Ba and Ga, a coarser mesh of k-points may change the gradient by up to a quarter, or by 0.04 × 10²¹ V/m² where it is small."]}, "run_times": {"this_property": ["r²SCAN single point with electric field gradients (6 atoms, 4,116 k-points): 34 s on 4 vCPUs (Intel Xeon).", "r²SCAN single point with electric field gradients on a coarser k-mesh as a check (6 atoms, 2,057 k-points): 15 s on 4 vCPUs (Intel Xeon).", "r²SCAN single point (6 atoms, 1,053 k-points): 15 s on 4 vCPUs (AMD EPYC).", "Together these used 4.3 vCPU-minutes."]}}